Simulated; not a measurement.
{"formula": "MgSnO3", "space_group": "R3c", "property": "surface energy and band edges", "of": {"face": "(1 0 -1 1)", "terminations": ["O, with Sn at 0.43 Å, O at 0.90 Å and Mg at 1.34 Å beneath it as cut", "O, with Mg at 0.39 Å beneath it as cut"]}, "method": {"name": "r²SCAN on a slab", "program": "dft"}, "notes": ["The cut breaks 11.6 Mg–O (2.04 to 2.18 Å) and 11.6 Sn–O (2.03 to 2.13 Å) bonds per nm², for the two new faces together.", "The slab's two sides differ, so its energy and stress are their means, and any pair of numbers is in the order of the terminations.", "The slab is bare and stoichiometric. A learned potential (PET-OMat) chose its cut.", "The values leave out spin–orbit coupling.", "The remaining notes are on the crystal's structure and ground state.", "The gap in r²SCAN is typically 20 to 30% too narrow, by our tests."], "caution": "Some of these results are doubtful; see the notes after them.", "values": {"mean_surface_energy_J_per_m2": null, "ionisation_energy_eV": null, "electron_affinity_eV": null}, "structure": {"cell": {"a": 5.238, "c": 14.04}, "sites": [["Mg", "6a", 0, 0, 0], ["Sn", "6a", 0, 0, 0.2091], ["O", "18b", 0.0355, 0.3635, 0.2741]], "relaxed_in": "r²SCAN", "starting_structure": "a calculated one from the Alexandria database", "slab": {"atoms": 50, "thickness_A": 21.6, "surface_cell": {"a": 5.24, "b": 5.57, "gamma": 118.0}}}, "ground_state": {"method": "r²SCAN", "program": "dft", "energy_above_hull_meV_per_atom": 6, "magnetic_order": "none"}, "notes_on_the_results": {"notes": ["As cut, the slab has an electric field inside, from a polar cut or from charge that passes between its sides, and it wasn't relaxed. Another termination of this face needn't have one. Such a field tilts a slab's levels, and makes its energy depend on its thickness. So its figures are unreliable, and none is given as a value."], "on_the_method": {"known_error": "None applies, since it gives no value."}}, "run_times": {"this_property": ["The learned potential PET-OMat, first guess at the structure, which DFT may not use (10 atoms): 11 s on 4 vCPUs (AMD EPYC).", "The learned potential PET-OMat, screening and relaxations of candidate slabs, 5 runs (at most 128 atoms): from 52 s (1 face) to 6.6 min (13 faces) on 16 vCPUs, summing to 11 min.", "r²SCAN relaxation in a fixed cell, 2 runs (9 k-points, cell with vacuum): 26 s (40 atoms, 6 steps) and 30 s (60 atoms, 4 steps) on 16 vCPUs (AMD EPYC).", "r²SCAN single point, 16 runs: from 14 s (50 atoms, 16 k-points, cell with vacuum) to 3.1 min (60 atoms, 88 k-points, cell with vacuum) on 16 vCPUs (AMD EPYC), summing to 14 min.", "r²SCAN single point, 6 runs: from 9 s (10 atoms, 120 k-points) to 31 s (40 atoms, 6 k-points, cell with vacuum) on 4 vCPUs (AMD EPYC), summing to 86 s.", "r²SCAN single point with band energies (60 atoms, 12 k-points, bands at 29 k-points, cell with vacuum): 51 s on 16 vCPUs (AMD EPYC).", "r²SCAN single point with band energies (10 atoms, 4×4×4 k-mesh, bands at 1 k-point): 7 s on 4 vCPUs (AMD EPYC).", "HSE06 single point with band energies (10 atoms, 4×4×4 k-mesh, bands at 2 k-points): 14 s on 16 vCPUs (AMD EPYC).", "HSE06 single point (40 atoms, 6 k-points, cell with vacuum): 4.3 min on 16 vCPUs (AMD EPYC).", "Together these used 8.6 vCPU-hours.", "These runs were for 6 cuts of its faces together."]}}